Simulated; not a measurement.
{"formula": "InGa2As3", "space_group": "Cc", "property": "point defect", "of": {"defect": "Ga on In's site"}, "method": {"name": "HSE06 supercell at one k-point, with the atoms held where r²SCAN+rVV10 left them after a search in PBEsol, and corrected for its size", "program": "VASP 6.6.1, with our DFT code for the band gap and the permittivities, and pydefect 0.10.1 for the correction", "known_error": "This sort of defect wasn't checked systematically, but donors' levels deeper than 0.1 eV were 0.3 eV from measured ones on average, and anion vacancies' 0.5 eV."}, "notes": ["Charges from +2 to −2 were calculated, in a supercell of 48 atoms whose images lie 10.8 Å apart. There, at one mean-value k-point, away from Γ, VASP relaxed 15 defect structures with PBEsol, and then, with r²SCAN+rVV10, the best at each charge that the defect held. A relaxation stops, often at its first step in the second functional, once it is predicted to gain under 4 meV more in the first or 8 meV in the second, and that gain is counted. One that runs out of steps may have up to 50 meV left. The size correction (after Kumagai and Oba) uses a static permittivity of 14.3 to 14.4 by axis.", "VASP then ran HSE06 on one of the defect's structures and on the perfect cell, with the atoms held. Those are the states that were stable in r²SCAN or might become so, and the hybrid hasn't tested any other charge. The valence-band top is the perfect cell's highest level, moved by r²SCAN's step from its k-point to the true top, and the gap of 1.0 eV is HSE06's by our DFT code.", "An electron that might trap itself beside it wasn't sought. Only the nearest neighbours are listed, so longer bonds may be left out."], "caution": "The crystal's structure or ground state is in some doubt; see the notes after the results.", "values": {"host_band_gap_eV": 1.01, "stable_charges": [0], "transition_levels": []}, "structure": {"cell": {"a": 7.085, "b": 12.295, "c": 7.073, "beta": 109.27}, "sites": [["In", "4a", 0, 0.086, 0], ["Ga", "4a", 0.0003, 0.417, -0.0001], ["Ga", "4a", 0.4992, 0.246, -0.0006], ["As", "4a", 0.364, 0.4071, 0.1102], ["As", "4a", 0.3675, 0.2399, 0.6302], ["As", "4a", 0.3918, 0.0817, 0.1321]], "relaxed_in": "r²SCAN+rVV10", "starting_structure": "a calculated one from the Alexandria database"}, "ground_state": {"method": "r²SCAN+rVV10", "program": "our DFT code", "energy_above_hull_meV_per_atom": 11, "magnetic_order": "none"}, "notes_on_the_results": {"notes": ["The defect is neutral at every Fermi level, with no level found in the gap. No positive state was found to be stable in the gap. No negative state was found to be stable in the gap.", "Counting from the valence-band top, the study from r²SCAN+rVV10's energies, in the same gap, has no level in the gap.", "At a charge of 0, it has 4 As at 2.46 to 2.49 Å, where In had 4 As at 2.62 Å.", "The remaining notes are on the crystal's structure and ground state.", "At its size, the gap in r²SCAN+rVV10 is typically 20 to 40% too narrow, by our tests, and can be under half the real one."]}, "run_times": {"this_property": ["Our DFT code, r²SCAN single point, 2 runs (12 atoms): 11 s (36 k-points) and 29 s (135 k-points) on 4 vCPUs (AMD EPYC).", "Our DFT code, r²SCAN single point with band energies (12 atoms, 100 k-points, bands at 150 k-points): 32 s on 16 vCPUs (AMD EPYC).", "Our DFT code, r²SCAN single point with band energies, 2 runs (12 atoms): 19 s (4×4×4 k-mesh, bands at 4 k-points) and 25 s (100 k-points, bands at 5 k-points) on 4 vCPUs (AMD EPYC).", "Our DFT code, HSE06 single point with band energies (12 atoms, 4×4×4 k-mesh, bands at 2 k-points): 3.1 min on 16 vCPUs (AMD EPYC).", "Our DFT code, r²SCAN DFPT Γ-point phonons, permittivity and Born charges with their ground state (12 atoms, 135 k-points, further k-points of its own for the field's response): 3.8 min on 16 vCPUs (AMD EPYC).", "pydefect, finite-size charge corrections, 13 runs: 2 to 3 s each on 4 vCPUs (AMD EPYC), summing to 29 s.", "Its runs, timed or not, include those on the perfect crystal, and the semilocal search for the defect's structures."]}}